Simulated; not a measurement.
{"title": "A matched pair for the selective deposition of Ru: Ru(EtCp)₂, with SiMe₃(NMe₂) as the inhibitor, on Ru(0001) and on H-terminated Si₃N₄", "precursor": "Ru(EtCp)₂ [bis(ethylcyclopentadienyl)ruthenium]", "inhibitor": "SiMe₃(NMe₂) [(dimethylamino)trimethylsilane]", "co-reactant": "H₂ [hydrogen]", "series": ["Selective deposition: Ru(EtCp)₂ [bis(ethylcyclopentadienyl)ruthenium], after SiMe₃(NMe₂) [(dimethylamino)trimethylsilane], on two surfaces. The first is bare Ru(0001), and the second is each member in turn"], "method": "Plane-wave PAW DFT, on periodic slabs. Learned potentials quenched any glass and proposed the poses and paths, and r²SCAN+rVV10 refined the lowest, so it gives the structures, bond lengths and charges. The other functionals' energies are single points on those structures, with hybrids only where the slab has a gap. A lower pose or path may exist, and only a few sorts of first reaction were searched. On a layer those were up to three sorts at what is left of the surface, and one attack on the inhibitor.", "known_errors": "Such calculations failed our test of whether they predict a measured selectivity. A kinetic rule, which we fixed beforehand, turned their energies into a call of growth on one surface, on the other, or with no selectivity. It was right for 22 of 50 published cases (44%), where always saying “no selectivity” is right for 25. Of the 25 selective cases it got 6 and had 3 backwards, and it called 9 of the other 25 selective. Where all the functionals agreed it was right for 19 of 38. On 24 further cases it got 11, as does that same guess. This tests the slabs, the energies and that rule together, and says nothing of any one energy's accuracy. The simpler comparisons of rates that are given here weren't tested themselves, and neither they nor the methods' agreement should be read as a forecast of whether or where a film grows. Each surface is one small, ideal patch, which is taken to stay as it is. A rate is that of the most reactive site that was found, however scarce, so a face with few such sites can seem as reactive as one with many. Steps, grain boundaries, dirt, later reactions, the precursor's decomposition in the gas and the growth of nuclei are left out, so a ratio of first steps' rates isn't a film's selectivity. This method's transition states missed our check against measurements: r²SCAN+rVV10 put 18 of 19, mostly of small molecules on silicon and metals, lower against the gas than experiments do, and was off by 0.38 eV on average (76% of their mean size, or 3.7 decades in a rate at 250 °C), and rev-vdW-DF2 by 0.30 eV (59%). A second check judged r²SCAN+rVV10's mean errors by pass marks that we fixed beforehand. Its measurements are mostly of small molecules, and its desorptions mostly of weakly bound ones, near 200 K. The 55 free-energy barriers to desorption from metals were 22% off, mostly too high, which passes, but is no better than guessing one value for all (rev-vdW-DF2 was 30% off, mostly too low, and misses). Without Au and Ag r²SCAN+rVV10's error is 32%, which would miss. The 31 on bare oxides and graphite were 18% off, which passes (rev-vdW-DF2 was 29% off, and misses). The 20 prefactors of desorption were 1.5 decades off, mostly too high, which only just passes, but is no better than guessing one value for all. The 16 free-energy barriers to a first reaction on metals were 26% off, mostly too low, which misses (rev-vdW-DF2 was 26% off, mostly too low, and misses). The 14 free-energy barriers to a layer's decomposition on metals were 51% off, mostly too high, which misses, and is no better than guessing one value for all (rev-vdW-DF2 was 50% off, and misses). The worst was four times too high, in a perfect layer that left its fragments no free site, and 3 more layers gave no value. The 10 chances that a precursor reacts at a collision were 4.2 decades off, too high in 8, which misses, and is no better than guessing one value for all (rev-vdW-DF2 was 4.0 decades off, too high in 8, and misses). About half of those references are our estimates from the dose that saturates a face, whereas the calculation is for its best site. The 12 chances that H₂ or CH₄ reacts at a collision with a metal were 1.6 decades off, too high in 12, which passes (rev-vdW-DF2 was 1.0 decades off, too high in 10, and passes). The 43 full layers' densities were 27% off, which misses. On metals the outcome was right for 42 of 43 molecules that react on heating, and 18 of 27 that leave whole, which misses. Another 5 of its slowest cases hadn't ended. No rate was checked for a precursor of Mo, Ru or Hf, on a native oxide, or for any precursor on a layer.", "definitions": "Energies are electronic ones, in eV, with no zero-point term. A binding energy, a top and a reaction energy count from the surface and the molecule apart, and are negative where they lie lower. A reaction's top is its highest saddle, or what stands in for one, and its products may lie higher still. Its barrier is that top above the whole molecule's bound state, as it's given. No barrier was searched between that state and the gas or a path's start, so the desorption barrier is taken as the binding's size. A reaction's values are those of the site where its path was followed, and its product may lie lower at another. A table of the fastest reaction's rates takes each method's own fastest at each temperature. But on a layer each reaction's way in from the gas was followed too, and gives the top where it's the harder step. A layer's loss counts from the intact layer, with any co-reactant apart. It's that of one of the better-held molecules, so a weaker one may go sooner, and the last ones later. A method that has no value for it is given r²SCAN+rVV10's in the fates. Those and the uptakes are a freshly dosed layer's, before any co-reactant. A star marks what is bound to the surface, and ·H a molecule or ligand that has taken up a hydrogen.", "rates": {"about": "Rates are by transition-state theory, from each named method's energies on r²SCAN+rVV10's structures, with a value for each temperature. The spread is the range of the methods' logarithms. rev-vdW-DF2 and optB88-vdW are close kin, so their agreement shows little. Gases are ideal, with their translation, rigid rotation, symmetry number and spin. Calculated vibrations are r²SCAN+rVV10's harmonic ones, of the whole molecule and of the surface's light atoms that it engages. A small imaginary one counts as real, and any under 50 cm⁻¹ is raised to that. Estimated vibrations come from a rule of ours, which turns a gas's rigid motions into soft vibrations and is fitted to calculated ones, so their prefactors are only typical ones. On 919 calculated states, most of them outside that fit, it misses the free energy's thermal part by 12% on average (about 13-fold in a rate at 280 °C), and by far more with bulky ligands, so it's shifted to match a like calculated state where there is one. For a bulky precursor that is bonded or reacting on an insulator's layer, that shift instead comes from fits of ours to how tightly its structure is held, made on about 4,000 calculated states. With each face left out in turn, they miss those states' thermal part by 5% on average (about threefold in a rate at 250 °C). They're less sure in the most crowded states, and at a top that is no saddle. On a conductor's layer the same fits are used, and are less sure, since they were made on insulators. They're corrected there by half of their mean miss on the clean face, for that precursor or else for others. Every site is taken to cover 0.2 nm², to match the calculated one, to ignore its neighbours and to trap each molecule that strikes it while it's empty. Desorption follows from that by detailed balance. “At once” marks a constant over kT/h, about 10¹³ s⁻¹, where this theory fails and no spread is given. A reaction's rate is how fast an unreacted site is converted for good, if that were its only reaction. A product can fall back until its by-product leaves, or until a further step uses it up, which is assumed to take a second. Only the time that a site spends unreacted is counted, so a rate can exceed that step's. A layer's group that leaves as a molecule counts as lost only once it's in the gas. An H atom that splits off an arriving molecule on a metal is assumed not to return. The rate includes the wait for a molecule, so it can't exceed the collisions, and methods that all reach that limit may still differ on the barrier. Tunnelling, other conformers and a weakly bound molecule's free gliding are left out, so the spread isn't the whole error. These are single steps on an ideal face, and not rates of growth.", "celsius": [150, 250, 350], "pressures_Pa": {"precursor": 10, "inhibitor": 100, "co-reactant": 100}}, "surfaces": {"Ru(0001)": {"is": "bare Ru(0001)", "work_function_eV": {"r²SCAN+rVV10": 5.15}}, "H-terminated Si₃N₄": {"is": "β-Si₃N₄(0001) with 6.0 Si–H and 6.0 NH per nm²", "note": "The crystal's own narrow channels run straight through the slab, to its held back.", "slab's_band_edges_from_the_vacuum_eV": {"r²SCAN+rVV10": {"highest_filled": -5.17, "lowest_empty": -0.59}, "HSE06-D3(BJ)": {"highest_filled": -5.73, "lowest_empty": -0.74}}}}, "precursor_on_the_clean_surfaces": {"Ru(0001)": {"cell": "1.01 nm², 64 atoms before the gas, 3×3 k-points and 510 eV", "doubts": ["Some of these results are doubtful; see the notes after them."], "whole_molecule": {"held_by": "3 bonds between its Ru and the face's Ru and 5 bonds between its C and the face's Ru", "shortest_distances_Å": {"its Ru to the face's Ru": 2.56, "its C to the face's Ru": 2.14}, "its_most_stretched_bond": "Ru–C, by 114%", "bader_charge_of_the_bound_molecule_e": -0.38, "binding_energy_eV": {"r²SCAN+rVV10": -3.15, "rev-vdW-DF2": -2.7, "optB88-vdW": -2.62, "spread": "0.53 eV (17%)"}, "vibrations": "calculated", "desorption": {"log10_prefactor_per_second_at_250_C": 18.1, "log10_rate_constant_per_second": {"r²SCAN+rVV10": [-20.3, -13.0, -8.0], "rev-vdW-DF2": [-15.0, -8.6, -4.3], "optB88-vdW": [-14.0, -7.9, -3.7], "spread": [6.3, 5.1, 4.3]}}}, "fastest_reaction_by_r²SCAN+rVV10_at_250_C": {"equation": "Ru(EtCp)₂ → C₁₄H₁₇Ru* + H*, by C–H scission", "doubts": ["Its top is the highest structure on the lowest way through all that DFT's search calculated, and may be no true saddle.", "Some of these results are doubtful; see the notes after them."], "sort": "scission of one of its C–H bonds", "lengths_at_its_top_Å": {"C–H, parting": 1.44}, "bader_charge_of_the_gas's_atoms_at_its_end_e": -0.59, "barrier_eV": {"r²SCAN+rVV10": 0.21, "rev-vdW-DF2": 0.18, "optB88-vdW": 0.22, "spread": "0.04 eV (19%)"}, "reaction_energy_eV": {"r²SCAN+rVV10": -3.94, "rev-vdW-DF2": -3.44, "optB88-vdW": -3.31, "spread": "0.63 eV (16%)"}, "vibrations": "calculated", "log10_prefactor_per_second_at_250_C": 13.0, "notes_on_the_results": {"doubts": ["An approximate top stands in for its transition state, so its rate is rough.", "On its path the molecule comes near its periodic image, so the values include that contact."]}}, "log10_rate_of_the_fastest_reaction_per_site_per_second": {"r²SCAN+rVV10": [4.2, 4.1, 4.1], "rev-vdW-DF2": [4.2, 4.1, 4.1], "optB88-vdW": [4.2, 4.1, 4.1], "spread": [0.0, 0.0, 0.0]}, "other_reactions": [{"equation": "Ru(EtCp)₂ → Ru(EtCp)* + EtCp*", "no_result": "DFT followed it, but its top, its product or its rate was unsound, so its values are left out. As calculated it wasn't clearly faster than those that are given, though it might be."}], "notes_on_the_results": {"doubts": ["The bound molecule comes within 2.3 Å of its periodic image, so its energy includes that contact.", "The bound molecule has a bond far longer than in the gas (Ru–C, by 114%), so it's only loosely called whole. Its binding, and the barriers that count from it, are those of a molecule that has already opened or partly come apart."]}}, "H-terminated Si₃N₄": {"cell": "1.50 nm², 141 atoms before the gas, 1×1 k-points and 510 eV", "whole_molecule": {"held_by": "no bond or hydrogen bond, going by distances", "shortest_distances_Å": {"its C to the face's H": 2.45}, "bader_charge_of_the_bound_molecule_e": -0.01, "binding_energy_eV": {"r²SCAN+rVV10": -0.75, "rev-vdW-DF2": -0.68, "optB88-vdW": -0.93, "HSE06-D3(BJ)": -0.93, "ωB97M-V": -0.89, "spread": "0.25 eV (33%)"}, "vibrations": "calculated", "desorption": {"log10_prefactor_per_second_at_250_C": 17.4, "log10_rate_constant_per_second": {"r²SCAN+rVV10": [9.7, 11.2, 12.2], "rev-vdW-DF2": [10.5, 11.8, 12.7], "optB88-vdW": [7.5, 9.4, 10.7], "HSE06-D3(BJ)": [7.5, 9.4, 10.7], "ωB97M-V": [8.0, 9.9, 11.0], "spread": [3.0, 2.4, 2.0]}}}, "fastest_reaction_by_r²SCAN+rVV10_at_250_C": {"equation": "Si–H* + Ru(EtCp)₂ → Si–Ru(EtCp)* + EtCpH", "sort": "exchange of its EtCp with the face's Si–H", "lengths_at_its_top_Å": {"Si–H, parting": 2.8, "H–C, forming": 1.46, "Ru–Si, forming": 2.4}, "barrier_eV": {"r²SCAN+rVV10": 2.69, "rev-vdW-DF2": 2.58, "optB88-vdW": 2.59, "HSE06-D3(BJ)": 2.86, "ωB97M-V": 3.18, "spread": "0.60 eV (22%)"}, "reaction_energy_with_the_by_product_in_the_gas_eV": {"r²SCAN+rVV10": 1.99, "rev-vdW-DF2": 1.88, "optB88-vdW": 1.71, "HSE06-D3(BJ)": 1.8, "ωB97M-V": 1.99, "spread": "0.28 eV (14%)"}, "desorption_barrier_of_the_by_product_eV": {"r²SCAN+rVV10": 0.53, "rev-vdW-DF2": 0.46, "optB88-vdW": 0.57, "HSE06-D3(BJ)": 0.5, "ωB97M-V": 0.44, "spread": "0.13 eV (25%)"}, "vibrations": "calculated", "log10_prefactor_per_second_at_250_C": 12.6}, "log10_rate_of_the_fastest_reaction_per_site_per_second": {"r²SCAN+rVV10": [-24.4, -19.9, -16.8], "rev-vdW-DF2": [-23.8, -19.5, -16.5], "optB88-vdW": [-21.0, -17.2, -14.5], "HSE06-D3(BJ)": [-24.2, -19.8, -16.7], "ωB97M-V": [-28.6, -23.3, -19.7], "spread": [7.6, 6.1, 5.2]}, "other_reactions": [{"equation": "N–H* + Ru(EtCp)₂ → N–Ru(EtCp)* + EtCpH", "r²SCAN+rVV10": {"reaction_energy_with_the_by_product_in_the_gas_eV": 1.54}}]}}, "inhibitor_on_the_clean_surfaces": {"Ru(0001)": {"cell": "1.01 nm², 64 atoms before the gas, 3×3 k-points and 510 eV", "whole_molecule": {"held_by": "1 bond between its N and the face's Ru", "shortest_distances_Å": {"its N to the face's Ru": 2.35}, "its_most_stretched_bond": "Si–N, by 5%", "bader_charge_of_the_bound_molecule_e": 0.03, "binding_energy_eV": {"r²SCAN+rVV10": -1.45, "rev-vdW-DF2": -1.1, "optB88-vdW": -1.15, "spread": "0.35 eV (24%)"}, "vibrations": "calculated", "desorption": {"log10_prefactor_per_second_at_250_C": 18.7, "log10_rate_constant_per_second": {"r²SCAN+rVV10": [1.7, 5.0, 7.2], "rev-vdW-DF2": [5.9, 8.4, 10.0], "optB88-vdW": [5.3, 7.9, 9.6], "spread": [4.2, 3.4, 2.8]}}}, "fastest_reaction_by_r²SCAN+rVV10_at_250_C": {"equation": "SiMe₃(NMe₂) → C₅H₁₄NSi* + H*, by C–H scission", "doubts": ["Some of these results are doubtful; see the notes after them."], "sort": "scission of one of its C–H bonds", "lengths_at_its_top_Å": {"C–H, parting": 1.45}, "bader_charge_of_the_gas's_atoms_at_its_end_e": -0.6, "barrier_eV": {"r²SCAN+rVV10": 0.3, "rev-vdW-DF2": 0.34, "optB88-vdW": 0.47, "spread": "0.17 eV (57%)"}, "top_eV": {"r²SCAN+rVV10": -1.16, "rev-vdW-DF2": -0.77, "optB88-vdW": -0.69, "spread": "0.47 eV (41%)"}, "reaction_energy_eV": {"r²SCAN+rVV10": -2.25, "rev-vdW-DF2": -1.81, "optB88-vdW": -1.68, "spread": "0.57 eV (25%)"}, "vibrations": "calculated", "log10_prefactor_per_second_at_250_C": 12.0, "notes_on_the_results": {"doubts": ["Its reaction energy is that of a lower form of the product, to which no way was calculated."]}}, "log10_rate_of_the_fastest_reaction_per_site_per_second": {"r²SCAN+rVV10": [5.4, 5.3, 5.3], "rev-vdW-DF2": [5.4, 5.3, 5.1], "optB88-vdW": [5.4, 5.2, 4.7], "spread": [0.0, 0.1, 0.6]}, "other_reactions": [{"equation": "SiMe₃(NMe₂) → SiMe₃* + NMe₂*", "doubts": ["Some of these results are doubtful; see the notes after them."], "r²SCAN+rVV10": {"reaction_energy_eV": -2.14}, "notes_on_the_results": {"doubts": ["No path was found.", "On its path the molecule comes near its periodic image, so the values include that contact.", "Its reaction energy is that of a lower form of the product, to which no way was calculated."]}}]}, "H-terminated Si₃N₄": {"cell": "1.50 nm², 141 atoms before the gas, 1×1 k-points and 510 eV", "whole_molecule": {"held_by": "no bond or hydrogen bond, going by distances", "shortest_distances_Å": {"its H to the face's H": 2.09}, "bader_charge_of_the_bound_molecule_e": 0.0, "binding_energy_eV": {"r²SCAN+rVV10": -0.56, "rev-vdW-DF2": -0.53, "optB88-vdW": -0.72, "HSE06-D3(BJ)": -0.69, "ωB97M-V": -0.66, "spread": "0.19 eV (34%)"}, "vibrations": "calculated", "desorption": {"log10_rate_constant_per_second": {"r²SCAN+rVV10": [12.2, "at once", "at once"], "rev-vdW-DF2": [12.6, "at once", "at once"], "optB88-vdW": [10.3, 11.8, 12.7], "HSE06-D3(BJ)": [10.7, 12.0, 12.9], "ωB97M-V": [11.0, 12.3, "at once"], "spread": [2.3, null, null]}}}, "fastest_reaction_by_r²SCAN+rVV10_at_250_C": {"equation": "Si–H* + SiMe₃(NMe₂) → Si–NMe₂* + SiHMe₃", "sort": "a swap of its NMe₂ for the hydrogen of the face's Si–H", "lengths_at_its_top_Å": {"Si–H, parting": 2.1, "Si–N, forming": 1.93, "Si–H, forming": 1.61}, "barrier_eV": {"r²SCAN+rVV10": 2.17, "rev-vdW-DF2": 2.17, "optB88-vdW": 2.24, "HSE06-D3(BJ)": 2.14, "ωB97M-V": 2.2, "spread": "0.10 eV (5%)"}, "top_eV": {"r²SCAN+rVV10": 1.61, "rev-vdW-DF2": 1.65, "optB88-vdW": 1.52, "HSE06-D3(BJ)": 1.45, "ωB97M-V": 1.53, "spread": "0.20 eV (12%)"}, "reaction_energy_with_the_by_product_in_the_gas_eV": {"r²SCAN+rVV10": -0.19, "rev-vdW-DF2": -0.13, "optB88-vdW": -0.18, "HSE06-D3(BJ)": -0.23, "ωB97M-V": -0.24, "spread": "0.11 eV (58%)"}, "desorption_barrier_of_the_by_product_eV": {"r²SCAN+rVV10": 0.41, "rev-vdW-DF2": 0.37, "optB88-vdW": 0.52, "HSE06-D3(BJ)": 0.51, "ωB97M-V": 0.5, "spread": "0.15 eV (37%)"}, "vibrations": "calculated and estimated", "log10_prefactor_per_second_at_250_C": 10.3}, "log10_rate_of_the_fastest_reaction_per_site_per_second": {"r²SCAN+rVV10": [-22.4, -18.6, -16.0], "rev-vdW-DF2": [-22.9, -19.0, -16.3], "optB88-vdW": [-21.4, -17.8, -15.3], "HSE06-D3(BJ)": [-20.6, -17.1, -14.7], "ωB97M-V": [-21.6, -17.9, -15.4], "spread": [2.3, 1.9, 1.6]}, "other_reactions": [{"equation": "N–H* + SiMe₃(NMe₂) → N–SiMe₃* + HNMe₂", "r²SCAN+rVV10": {"reaction_energy_with_the_by_product_in_the_gas_eV": 0.3}}, {"equation": "Si–H* + SiMe₃(NMe₂) → Si–SiMe₃* + HNMe₂", "r²SCAN+rVV10": {"top_eV": 1.81, "reaction_energy_with_the_by_product_in_the_gas_eV": 0.57}}]}}, "inhibitor_layers": {"Ru(0001)": {"form": "a layer of SiC₅H₁₄N from SiMe₃(NMe₂), held by C–Ru and N–Ru bonds (SiMe₃(NMe₂) → SiC₅H₁₄N* + ½ H₂)", "molecules_in_the_cell": 3, "molecules_per_nm2": 1.9, "height_Å": 5.4, "bonds_to_the_face": {"C–Ru": {"for_each_molecule": 3.0, "mean_Å": 2.33}, "N–Ru": {"for_each_molecule": 1.0, "mean_Å": 2.34}}, "share_of_the_face_hidden_from_above": 0.8, "widest_opening_from_above_Å": 1.8, "widest_opening_with_one_missing_Å": 7.6, "energy_of_adding_the_first_eV": {"r²SCAN+rVV10": -1.65, "rev-vdW-DF2": -1.35, "optB88-vdW": -1.29, "spread": "0.36 eV (22%)"}, "loss_by_heat": {"equation": "C₅H₁₄NSi* → CH₂* + C₄H₁₂NSi*", "doubts": ["Only the scission of one of each molecule's Si–C bonds was searched. Its other bonds may part far sooner.", "Some of these results are doubtful; see the notes after them."], "top_eV": {"r²SCAN+rVV10": 0.25, "rev-vdW-DF2": 0.23, "optB88-vdW": 0.3, "spread": "0.07 eV (28%)"}, "reaction_energy_eV": {"r²SCAN+rVV10": -0.73, "rev-vdW-DF2": -0.68, "optB88-vdW": -0.59, "spread": "0.14 eV (19%)"}, "vibrations": "calculated and estimated", "log10_rate_of_crossing_its_top_per_molecule_per_second": {"r²SCAN+rVV10": [10.1, 10.6, 11.0], "rev-vdW-DF2": [10.3, 10.8, 11.1], "optB88-vdW": [9.4, 10.1, 10.5], "spread": [0.9, 0.7, 0.6]}, "notes_on_the_results": {"doubts": ["By r²SCAN+rVV10 at 250 °C its product mostly falls back, so its rate of crossing is an upper limit on its decomposing by this path.", "Another proposed path, which might be lower, came to nothing in DFT.", "In C₅H₁₄NSi* → CH₂* + C₄H₁₂NSi* nothing was followed to the gas. Its products were reached by no joined path, and may still lie far above their lowest places. So the molecule may decompose nearly as fast as it crosses that top.", "Its reaction energy is that of a lower form of the product, to which no way was calculated."]}}, "loss_by_H₂": {"equation": "C₅H₁₄NSi* + H₂ → SiMe₃(NMe₂) + H*", "doubts": ["Some of these results are doubtful; see the notes after them."], "top_eV": {"r²SCAN+rVV10": -0.13, "rev-vdW-DF2": 0.01, "optB88-vdW": 0.06, "spread": "0.19 eV (146%)"}, "reaction_energy_with_the_by_product_in_the_gas_eV": {"r²SCAN+rVV10": 0.61, "rev-vdW-DF2": 0.45, "optB88-vdW": 0.54, "spread": "0.16 eV (26%)"}, "vibrations": "calculated", "log10_rate_per_molecule_per_second": {"r²SCAN+rVV10": [-1.6, 2.5, 4.5], "rev-vdW-DF2": [1.6, 3.6, 3.9], "optB88-vdW": [2.0, 3.4, 3.5], "spread": [3.6, 1.1, 1.0]}, "notes_on_the_results": {"doubts": ["Its path passes through a minimum at -1.14 eV in r²SCAN+rVV10, and its rate includes the wait there, with another state's vibrations standing in for that minimum's.", "This is of H₂'s binding. The face has rearranged under the bound molecule, in that 2 of its Ru–C and 1 of its Ru–H bonds parted. The binding includes that, and no barrier to it was searched for.", "This is of H₂'s binding. The bound molecule has a bond far longer than in the gas (H–H, by 31%), so it's only loosely called whole.", "The layer is crowded, in that its weakest molecule gains 0.4 eV less than a lone one in r²SCAN+rVV10. Any one molecule's loss can relieve that, so a fast loss may only thin the layer."]}}}, "H-terminated Si₃N₄": {"no_layer": "No layer was built, since by r²SCAN+rVV10 the whole molecule leaves within a second even at 100 °C, and no reaction that was found would leave a lasting product within an hour at 1 kPa and up to 400 °C."}}, "precursor_on_a_full_layer": {"Ru(0001)": {"note": "These take the layer as given, though r²SCAN+rVV10 doesn't show it to stay at 150 or 250 or 350 °C.", "cell": "1.57 nm², with 163 atoms in the slab and its layer, 2×2 k-points and a cutoff of 510 eV", "not_searched": ["The clean face's reaction Ru(EtCp)₂ → Ru(EtCp)* + EtCp* wasn't searched here."], "whole_molecule": {"held_by": "no bond or hydrogen bond, going by distances", "shortest_distances_Å": {"its H to an inhibitor's H": 2.06}, "height_of_its_Ru_above_the_undisturbed_layer's_highest_heavy_atom_Å": 2.9, "bader_charge_of_the_bound_molecule_e": -0.01, "binding_energy_eV": {"r²SCAN+rVV10": -0.63, "rev-vdW-DF2": -0.56, "optB88-vdW": -0.82, "spread": "0.26 eV (41%)"}, "vibrations": "estimated", "desorption": {"log10_rate_constant_per_second": {"r²SCAN+rVV10": [12.0, "at once", "at once"], "rev-vdW-DF2": [12.8, "at once", "at once"], "optB88-vdW": [9.8, 11.4, 12.5], "spread": [3.0, null, null]}}}, "fastest_reaction_by_r²SCAN+rVV10_at_250_C": {"equation": "Ru(EtCp)₂ → C₁₄H₁₇Ru* + H*, by C–H scission", "doubts": ["Some of these results are doubtful; see the notes after them."], "sort": "scission of one of its C–H bonds", "lengths_at_its_top_Å": {"C–H, parting": 1.51}, "barrier_eV": {"r²SCAN+rVV10": 0.75, "rev-vdW-DF2": 0.95, "optB88-vdW": 0.91, "spread": "0.20 eV (27%)"}, "reaction_energy_eV": {"r²SCAN+rVV10": -0.47, "rev-vdW-DF2": -0.14, "optB88-vdW": -0.47, "spread": "0.33 eV (70%)"}, "vibrations": "estimated", "log10_prefactor_per_second_at_250_C": 12.6, "notes_on_the_results": {"doubts": ["By r²SCAN+rVV10 at 250 °C its H could return within a second, so its rate holds only if that H is carried off.", "The search moved inhibitors by up to 2.6 Å across the face, and the energies include that. No barrier to those moves was calculated, so the layer may block more than this shows."]}}, "log10_rate_of_the_fastest_reaction_per_site_per_second": {"r²SCAN+rVV10": [-1.5, -1.6, -1.6], "rev-vdW-DF2": [-4.8, -4.3, -3.8], "optB88-vdW": [-1.3, -1.4, -1.4], "spread": [3.5, 2.9, 2.4]}}}, "precursor_on_a_layer_with_one_molecule_missing": {"Ru(0001)": {"note": "These take the layer as given, though r²SCAN+rVV10 doesn't show it to stay at 150 or 250 or 350 °C.", "cell": "1.57 nm², with 142 atoms in the slab and its layer, 2×2 k-points and a cutoff of 510 eV", "not_searched": ["No further reaction was searched, since in the learned potential the precursor reacts freely with the face itself."], "whole_molecule": {"held_by": "bonding of its Ru to the face's Ru, bonding of its H to the face's Ru and bonding of its C to the face's Ru", "shortest_distances_Å": {"its H to the face's Ru": 1.79, "its Ru to the face's Ru": 2.47}, "height_of_its_Ru_above_the_undisturbed_layer's_highest_heavy_atom_Å": -2.6, "bader_charge_of_the_bound_molecule_e": -0.33, "binding_energy_eV": {"r²SCAN+rVV10": -0.91, "rev-vdW-DF2": -0.58, "optB88-vdW": -0.83, "spread": "0.33 eV (36%)"}, "vibrations": "estimated", "desorption": {"log10_prefactor_per_second_at_250_C": 18.0, "log10_rate_constant_per_second": {"r²SCAN+rVV10": [6.7, 8.9, 10.3], "rev-vdW-DF2": [10.6, 12.0, 13.0], "optB88-vdW": [7.6, 9.6, 10.9], "spread": [3.9, 3.1, 2.7]}}}, "fastest_reaction_by_r²SCAN+rVV10_at_250_C": {"equation": "Ru(EtCp)₂ → C₁₄H₁₇Ru* + H*, by C–H scission", "doubts": ["Some of these results are doubtful; see the notes after them."], "sort": "scission of one of its C–H bonds", "lengths_at_its_top_Å": {"C–H, parting": 1.4}, "barrier_eV": "Its top lies below the bound state that is given.", "top_eV": {"r²SCAN+rVV10": -1.06, "rev-vdW-DF2": -0.71, "optB88-vdW": -0.91, "spread": "0.35 eV (33%)"}, "reaction_energy_eV": {"r²SCAN+rVV10": -1.36, "rev-vdW-DF2": -0.99, "optB88-vdW": -1.31, "spread": "0.37 eV (27%)"}, "vibrations": "estimated", "notes_on_the_results": {"doubts": ["By r²SCAN+rVV10 at 250 °C its H could return within a second, so its rate holds only if that H is carried off.", "Its saddle wasn't followed down to the reactants and the products."]}}, "log10_rate_of_the_fastest_reaction_per_site_per_second": {"r²SCAN+rVV10": [4.2, 4.1, 4.1], "rev-vdW-DF2": [4.2, 4.1, 4.1], "optB88-vdW": [4.2, 4.1, 4.1], "spread": [0.0, 0.0, 0.0]}}}, "comparison": {"about": "These are calculated steps on ideal slabs, and no forecast of whether or where a film grows, even where the methods agree. A rule that we built on such steps called 22 of 50 published cases of selective deposition rightly (44%), where always saying “no selectivity” gets 25. What follows comes from the same states as the rates above. The precursor's uptake is how often an empty site gains it for at least a second. Where the bound molecule stays that long, every collision is assumed to count, less any that a calculated saddle before that state turns back. Otherwise it's the collisions times the chance of its likeliest reaction that leaves its central atom there. It has a range where a product can fall back or carry that atom off, or where the whole molecule, if it ignored its neighbours, would fill most sites but leaves within a second, as the further step that uses that state up takes a second or no time. Where r²SCAN+rVV10 has a by-product leave within that second, its calculated exit is the further step, and gives no range. By our own criterion the inhibitor stays where a lone molecule takes the layer's form within 100 s at 100 Pa, and then can't return to the gas within a second. A form that loses an H to a metal, or an acidic one to a bare metallic nitride's N or a metal's adsorbed O (whose hop to the metal is assumed), stays instead unless it's over 0.2 eV uphill in free energy, with that H adsorbed or gone as H₂ at 0.1 Pa, and always where we lack the H's energy. The layer is then taken to be complete, unless heat removes one of its molecules, or takes one over the top of a scission on a metal (other than a β hydrogen's), within a second, which may only thin it, and the precursor then has no rate. Nor has it where a form that wouldn't last crosses such a top, or loses one of two fragments other than H, sooner than it returns to the gas. Otherwise, where no form stays the surface is taken to be clean, though a few molecules may still break there, and where only another form does, whose layer wasn't calculated, the precursor has no rate. A layer is full by our own cut-off on what a further molecule gains, and a missing molecule's site is as it was before the inhibitor came. Further bonds, cross-links and reactions of a molecule's leftover ligands are left out, and only a few sorts of loss were searched. A form that has given off a by-product is assumed not to return, though on a hydroxylated oxide it might, by taking a neighbouring OH's proton.", "the_inhibitor's_fate": {"Ru(0001)": {"note": "These leave out a possible way of decomposing, which wasn't searched.", "r²SCAN+rVV10": ["thins or decomposes", "thins or decomposes", "thins or decomposes"], "rev-vdW-DF2": ["thins or decomposes", "thins or decomposes", "thins or decomposes"], "optB88-vdW": ["thins or decomposes", "thins or decomposes", "thins or decomposes"]}, "H-terminated Si₃N₄": {"r²SCAN+rVV10": ["reacts too slowly to stay", "reacts too slowly to stay", "reacts too slowly to stay"], "rev-vdW-DF2": ["reacts too slowly to stay", "reacts too slowly to stay", "reacts too slowly to stay"], "optB88-vdW": ["reacts too slowly to stay", "reacts too slowly to stay", "reacts too slowly to stay"], "HSE06-D3(BJ)": ["reacts too slowly to stay", "reacts too slowly to stay", "reacts too slowly to stay"], "ωB97M-V": ["reacts too slowly to stay", "reacts too slowly to stay", "reacts too slowly to stay"]}}, "log10_of_the_precursor's_uptake_on_Ru(0001)_over_that_on_H-terminated Si₃N₄": {"without the inhibitor": {"r²SCAN+rVV10": [28.5, 24.0, 20.9], "rev-vdW-DF2": [28.0, 23.6, 20.6], "optB88-vdW": [25.2, 21.3, 18.6], "spread": [3.3, 2.7, 2.3]}}, "at_250_C": {"the inhibitor": "By r²SCAN+rVV10, on Ru(0001) the inhibitor thins or decomposes, and on H-terminated Si₃N₄ it reacts too slowly to stay. On Ru(0001) heat breaks up a better-held molecule of the layer in very roughly 10^-11 s (C₅H₁₄NSi* → CH₂* + C₄H₁₂NSi*, -0.7 eV), though its fragments may rejoin. What that leaves can differ from the calculated gap. On Ru(0001) H₂ removes a better-held molecule of the layer in about 10^-3 s (C₅H₁₄NSi* + H₂ → SiMe₃(NMe₂) + H*, +0.6 eV), which may only thin it, as it's crowded. What that leaves can differ from the calculated gap.", "without the inhibitor": "By r²SCAN+rVV10, on Ru(0001) the precursor binds by 3.2 eV and stays, and is assumed to be taken up at every collision, which is an upper limit, as any barrier on its way in is left out. On Ru(0001) its bound state already has a bond far longer than in the gas, and so is partly reacted. On H-terminated Si₃N₄ the precursor is taken up by reacting (Si–H* + Ru(EtCp)₂ → Si–Ru(EtCp)* + EtCpH), at under 10^-10 s⁻¹. Its calculated uptake is at least tenfold faster on Ru(0001) by all 3 methods."}}, "run_times": {"about": "Measured hours of all the calculations that this pair draws on, most of which other records share. A card is a GPU.", "programs": ["dft", "dft", "PET-MAD-S 1.6.0", "simple-dftd3 1.7"], "r²SCAN+rVV10": {"core_hours": 2265.32, "card_hours": 0.26}, "rev-vdW-DF2": {"core_hours": 180.61}, "optB88-vdW": {"core_hours": 169.88}, "HSE06-D3(BJ)": {"core_hours": 29.64, "card_hours": 0.01}, "ωB97M-V": {"core_hours": 196.16, "card_hours": 0.01}, "searches, and other runs": {"core_hours": 655.01, "card_hours": 0.27}}}